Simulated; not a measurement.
{"formula": "Pd9Ag2Sb", "space_group": "P4/mmm", "property": "orbital make-up of the electronic states", "method": {"name": "r²SCAN, with Löwdin's projections of the states", "program": "our DFT code", "known_error": "In our tests on 61 crystals, our DFT code and VASP agreed within 0.05 eV on a centre and 1 point on a share nine times in ten, but another choice of orbitals often changes a share by 10 to 60% of itself, and typically moves a centre by 0.1 eV, or by 0.3 for an early metal's d and 0.7 for a metal's p."}, "notes": ["Our DFT code projects the states on free atoms' orbitals, made orthogonal by Löwdin's method, and our own script averages over energy, so counts and shares are approximate.", "A shell's centre is the mean energy of the middle 80% of its filled states, over all its element's atoms, and its marks are the means around their 10% and 90% points. Its count includes its share of the bonds, so a formally empty shell has one too.", "Energies are from the Fermi level, and states are counted down to −12 eV, or −17 for Sb 5s and Sb 5p. A shell may have gaps between its marks, so its centre is a mean and needn't be a level. Weight in a distant band can pull a mark far out, and the centre too.", "Densities of states are of both spins, and are converged to about 5%, except beside narrow peaks and in dips. Those at the Fermi level are averaged over about 0.1 eV, so beside a steep edge they take in its tail.", "The rest of the states lies in shells that aren't named, such as most elements' outer s, or in no orbital, as between the atoms. Most metals' empty p shells aren't projected on, so their neighbours' counts and shares take in part of that weight.", "These states are calculated without spin–orbit coupling, which would split Sb 5p."], "structure": {"cell": {"a": 4.041, "c": 11.531}, "sites": [["Pd", "1a", 0, 0, 0], ["Pd", "2e", 0, 0.5, 0.5], ["Pd", "2g", 0, 0, 0.3336], ["Pd", "4i", 0, 0.5, 0.1657], ["Ag", "2h", 0.5, 0.5, 0.3352], ["Sb", "1c", 0.5, 0.5, 0]], "relaxed_in": "r²SCAN", "starting_structure": "a calculated one from the Alexandria database"}, "values": {"filled_shells": {"Pd 4d": {"electrons_per_atom": 9.4, "centre_eV": -2.45, "lower_mark_eV": -4.7, "upper_mark_eV": -0.7}, "Ag 4d": {"electrons_per_atom": 9.8, "centre_eV": -4.28, "lower_mark_eV": -5.2, "upper_mark_eV": -1.9}, "Sb 5s": {"electrons_per_atom": 1.6, "centre_eV": -10.0, "lower_mark_eV": -11.5, "upper_mark_eV": -1.6}, "Sb 5p": {"electrons_per_atom": 3.0, "centre_eV": -4.99, "lower_mark_eV": -6.4, "upper_mark_eV": -1.7}}, "states_at_the_fermi_level_per_eV_per_atom": 0.68, "mean_states_per_eV_per_atom_in_ranges_from_the_fermi_level": {"−1.5 to 0 eV": 1.53, "−0.3 to 0 eV": 0.98, "0 to 0.3 eV": 0.58, "0 to 1.5 eV": 0.36}, "shares_at_the_fermi_level_percent": {"Pd 4d": 88, "Sb 5p": 3, "Ag 4d": 1, "Sb 5s": 1, "the rest": 7}, "states_at_the_fermi_level_per_eV_per_atom_of_its_element": {"Pd 4d": 0.81, "Ag 4d": 0.057, "Sb 5s": 0.042, "Sb 5p": 0.22}}, "ground_state": {"method": "r²SCAN", "program": "our DFT code", "energy_above_hull_meV_per_atom": 29, "magnetic_order": "none"}, "notes_on_the_results": {"notes": ["Within 1.5 eV of the Fermi level the density of states, per eV and atom and averaged over about 0.1 eV, is highest (2.30) at −0.80 eV. Within 1.5 eV of the Fermi level it is lowest (0.24) at +1.20 eV."]}, "run_times": {"this_property": ["Our DFT code, r²SCAN single point with density of states (12 atoms, 243 k-points, 1,536-point k-mesh for the density of states): 17 s on 16 vCPUs (AMD EPYC)."]}}